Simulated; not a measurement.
{"formula": "TbCo4B4", "space_group": "P4_2/nmc", "property": "surface energy and work function", "of": {"face": "(0 0 1)", "terminations": ["2 Co, with 2 B at 0.18 Å beneath it as cut", "Tb, with 2 Co at 0.93 Å beneath it as cut"]}, "method": {"name": "r²SCAN on a slab", "program": "our DFT code", "known_error": "In our r²SCAN tests on four faces of Fe and Ni, work functions were 0.25 to 1.0 eV too low, and Fe's mean surface energy matched measurement; other magnets' are untested."}, "notes": ["The slab was started in the crystal's magnetic order, and no other was tried at the face.", "The surface stress is rough: in our test on one face of a metal, it went from 0.8 to 1.9 N/m with the mesh and the thickness.", "The moments are sizes, for each element's outermost atoms, however deep those lie. Each is within a sphere whose radius is about 0.4 of its atom's shortest bond, so a change in that bond at the face changes the value by that alone.", "The cut breaks 24.0 Tb–B (2.81 to 2.92 Å), 24.0 Tb–Co (2.82 to 2.97 Å), 16.0 Co–B (2.07 to 2.08 Å) and 16.0 Co–Co (2.54 to 2.55 Å) bonds per nm², for the two new faces together.", "The slab's two sides differ, so its energy and stress are their means, and any pair of numbers is in the order of the terminations.", "The slab is bare and stoichiometric. A learned potential (PET-OMat) chose its cut and starting positions, from which r²SCAN relaxed it, with its middle held. A reconstruction may have been missed, and no other thickness was tried.", "The remaining notes are on the crystal's structure and ground state.", "A real form can lie above another if it is made at high pressure or temperature. DFT can also misrank two forms, as r²SCAN puts rutile above anatase, and hcp Co above bcc.", "Tb is calculated as trivalent, with its 4f electrons held in the core, so their moment and levels are left out. Its PAW file is pslibrary's, regenerated with an added f projector that was set by agreement with VASP.", "r²SCAN puts the magnetic metals Cr, Fe and Co too low in energy beside many of their compounds, so one that has been made can seem unstable, most of all where that element is among its competing phases.", "r²SCAN can give a metal moments that are too large, or that the real one lacks, and can choose the wrong order."], "caution": "Some of these results are doubtful; see the notes after them.", "values": {"mean_surface_energy_J_per_m2": 2.25, "work_function_eV": [4.68, 2.33], "mean_tensile_surface_stress_averaged_over_directions_N_per_m": 2.5, "outer_atoms_move_out_from_slab_middle_A": [{"Co": -0.16}, {"Tb": -0.09}], "moment_within_spheres_of_topmost_atoms_μB": [{"Co": 1.08}, {"Co": 0.13}], "their_moment_within_spheres_in_the_crystal_μB": [{"Co": 0.6}, {"Co": 0.73}]}, "structure": {"origin_choice": 2, "cell": {"a": 4.998, "c": 6.935}, "sites": [["Tb", "2a", 0.75, 0.25, 0.75], ["Co", "8g", 0.25, 0.5045, 0.6158], ["B", "8g", 0.25, 0.0745, 0.9097]], "relaxed_in": "r²SCAN", "starting_structure": "a calculated one from the Materials Project", "slab": {"atoms": 72, "thickness_A": 13.9, "surface_cell": {"a": 5.0, "b": 9.99, "gamma": 90.0}}}, "ground_state": {"method": "r²SCAN", "program": "our DFT code", "energy_above_hull_meV_per_atom": 16, "magnetic_order_without_4f_moments": "antiferromagnetic", "kind_of_order_is_decided_in_this_method": false}, "notes_on_the_results": {"notes": ["Those differ slightly, which adds to the error of any difference between the runs, and can by itself fail a check.", "Another cut of this face, which the learned potential puts about as low or lower, wasn't calculated to the end or failed a check.", "The remaining notes are on the crystal's structure and ground state.", "The crystal lies 16 meV per atom above another structure of this formula, one built by analogy with a form of SmCo₄B₄, in space group P4_2/n.", "The magnetic order is undecided, since the lowest states are too close to rank with confidence.", "In its magnetic order, a distortion strains the crystal by up to 0.4% and shifts atoms by up to 0.04 Å, which is averaged out in the structure that is given."]}, "run_times": {"this_property": ["The learned potential PET-OMat, first guess at the structure, which DFT may not use (36 atoms): 16 s on 4 vCPUs (AMD EPYC).", "The learned potential PET-OMat, screening and relaxations of candidate slabs, 5 runs: from 9 s (at most 96 atoms) to 3.8 min (at most 138 atoms, 4 faces) on 16 vCPUs, summing to 8.2 min.", "Our DFT code, r²SCAN relaxation in a fixed cell, 4 runs (spin-polarised, cell with vacuum): from 4.6 min (72 atoms, 32 k-points, 8 steps) to 7.2 min (72 atoms, 40 k-points, 6 steps) on 16 vCPUs, summing to 24 min.", "Our DFT code, r²SCAN single point, 8 runs (spin-polarised): from 2.1 min (36 atoms, 693 k-points) to 13 min (72 atoms, 66 k-points, cell with vacuum) on 16 vCPUs (AMD EPYC), summing to 46 min.", "Our DFT code, r²SCAN relaxation in a fixed cell (72 atoms, 40 k-points, spin-polarised, cell with vacuum, 7 steps): 67 min on 16 vCPUs (AMD EPYC).", "Together these used 39 vCPU-hours.", "These runs were for 5 cuts of its faces together."]}}